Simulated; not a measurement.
{"property": "formation energy and charge levels of a defect in a 2D semiconductor or insulator", "host": "monolayer MoS₂ (2H)", "formula": "MoS2", "defect": "Zn on a site of Mo beside O on a site of S", "symbol": "Zn_Mo–O_S", "series": ["Atoms on a site of Mo, beside O on a site of S, in monolayer MoS₂, with what is put in changing", "Monolayers with Zn on the site of a cation beside O on the site of an anion, with the host changing"], "method": "Plane-wave PAW DFT in our DFT code, on a free-standing monolayer that repeats only in its plane, with no symmetry and no vibrations. r²SCAN+rVV10 made 98 rough relaxations in a cell of 48 sites at one k-point, from different sites, remade bonds, random moves and net spins, and from the lowest neutral shapes among 120 relaxations in a learned potential. The search had no starts from the learned potential PET-MAD. In 3,051 other cases its starts gave a neutral form over 0.1 eV (4% of a typical gap) below the other first starts' in 1.0%, and such a form of another defect in 2.4%. That test covered only neutral states. r²SCAN+rVV10 relaxed the lowest few at each charge in the main cell of 108 sites at Γ, and HSE06, which has no dispersion here, relaxed the lowest few of those, and each charge's shape at the next. r²SCAN+rVV10 also tried HSE06's lowest. rev-vdW-DF2 relaxed only r²SCAN+rVV10's lowest, or failing that HSE06's. Each of these three functionals has its own lattice, which is held. Forces were brought under 0.025 eV/Å. The charges from −2 to +2 were tried. The screened hybrid is a single point on HSE06's structure. It is r²SCAN with a share of exact exchange that follows the sheet's calculated screening, from 6% at short range to 100% at long range. Spin–orbit coupling is only in the values that name it, which are single points with any moment along the normal. Each listed charge's lowest state in the main cell was tested by our DFT code's search for lower electronic states. A charged cell is corrected to a lone defect by our own form of the dielectric-slab correction (after Komsa and others, Phys. Rev. X 4, 031044), with r²SCAN+rVV10's static polarisabilities and the far atoms' potentials.", "lab_check_and_known_error": "This kind missed its lab check for levels, sites and ionisation energies, and passed it for the type of doping. The levels were measured by tunnelling in Mo and W dichalcogenides on substrates, while these sheets are free, and are themselves uncertain by 0.1 to 0.35 eV. With spin–orbit shifts added, HSE06's one-electron levels missed 21 measured depths by 0.30 eV on average (14% of the gap, against a mark of 10%), mostly by being shallower, and ordered 87% of clearly different pairs rightly. Its charge transition levels missed 12 by 0.29 eV (15%), the screened hybrid's by 0.27 (14%), and both ordered only 55% rightly. HSE06 had the measured type of doping in 24 of 26 cases, and the site, shape or spin in 10 of 14, some of them measured on thicker crystals, and two hosts' ionisation energies missed by 3% on average. Before doubtful measurements were set aside those were 25 of 29, 10 of 15 and, for three hosts, 6%. No formation energy was checked against a measurement. In r²SCAN+rVV10, and mostly in Mo and W dichalcogenides, a cell about twice as large moved formation energies and levels by 0.02 eV on average (under 1% of the mean energy or gap), though a shallow carrier's can move by 0.2. In that functional VASP repeated 49 formation energies to 0.02 eV on average (0.7% of their mean size), and 99 levels to under 0.01 eV (0.3% of the gap). In 59 cases from across this kind, a search with three times the starts found an HSE06 state that was over 0.1 eV lower (4% of a typical gap) at 10 of 195 charges, by up to 0.85 eV, though at none in a Mo or W dichalcogenide.", "definitions": "A defect counts as named while its guests stay near their sites and no other atom leaves its own by most of a bond. Other defects of the same atoms, such as swaps, weren't searched in full. Charge transition levels are thermodynamic, between the lowest shapes and spins found at each charge, and include the weakly screened energy of charging a sheet in vacuum. Of the band gaps, only the screened hybrid's and G₀W₀'s have that energy too, so a level just beyond another method's edge (a negative depth) can be inside a free sheet's gap. The screened hybrid's depths can be a few tenths of an eV too large, as its gap is mostly wider than G₀W₀'s and lacks spin–orbit coupling. A substrate or a dielectric would narrow the gap, and make donors and acceptors shallower. A carrier spreads over the cell if its mean weight on the outer half of the atoms is over 60% of that on all. A charge that is only such a carrier isn't counted, and a method that doesn't hold a charge has no value for its levels. A defect that is positive at mid-gap acts as a donor, and one that is negative as an acceptor, while a neutral one may still be a deep trap. There two charges are given where a level lies within 0.1 eV, and a neutral defect's spread carrier counts as given up. The screening length is 2π times the in-plane polarisability. One-electron levels are Kohn–Sham eigenvalues above that method's valence band, aligned by the far atoms with no charge correction. They're among the ten bands on either side of the last filled one, less those that spread over the cell. Without spin or spin–orbit coupling each holds two electrons. HSE06's solid reservoirs have r²SCAN+rVV10's cells, which are scaled to its own minimum unless they hold layers, chains or molecules. In a limit that is rich in one of the host's elements, the monolayer sets the other's, and no further compound is considered. A method in which the monolayer is unstable against its elements has no such limits. Heights count from the bent sheet, and nearest atoms are in Å from the defect's middle, with z along the normal. Moments are Hirshfeld's. A small v is a vacancy.", "notes": ["Zn_Mo–O_S(0) is counted, in r²SCAN+rVV10 and the runs that start from it, with a net spin of 2 μB (but nearer 0 with spin–orbit coupling, where it's free).", "Zn_Mo–O_S(0) has another spin within 0.05 eV in HSE06, so its spin is undecided.", "Zn_Mo–O_S(0) has opposed moments in HSE06, which favours them, so it may be a broken-symmetry stand-in for the true spin state. Its largest moment is 0.4 μB there, and 0.4 in r²SCAN+rVV10.", "Zn_Mo–O_S(0) ended with other moments in r²SCAN+rVV10 with spin–orbit coupling than it started with.", "Zn_Mo–O_S(-1) has another spin within 0.05 eV in HSE06, so its spin is undecided.", "Zn_Mo–O_S(-1) has opposed moments in HSE06, which favours them, so it may be a broken-symmetry stand-in for the true spin state. Its largest moment is 0.4 μB there, and 0.3 in r²SCAN+rVV10.", "Zn_Mo–O_S(-2) has another spin within 0.05 eV in HSE06, so its spin is undecided.", "Zn_Mo–O_S(-2) has opposed moments in HSE06, which favours them, so it may be a broken-symmetry stand-in for the true spin state. Its largest moment is 0.5 μB there, and 0.4 in r²SCAN+rVV10.", "In HSE06 the level to the charge +2 lies well inside the valence band, and isn't listed."], "host_values": {"lattice_constants_Å": {"HSE06": [3.15], "r²SCAN+rVV10": [3.172], "rev-vdW-DF2": [3.17]}, "bonds_in_HSE06_Å": {"Mo–S": [2.39]}, "band_gap_eV": {"HSE06": 2.22, "screened hybrid": 2.75, "r²SCAN+rVV10": 1.77, "rev-vdW-DF2": 1.73, "r²SCAN+rVV10 with spin–orbit coupling": 1.73, "G₀W₀ from r²SCAN, on HSE06's structure": 2.49}, "valence_band_from_the_vacuum_eV": {"HSE06": -6.38, "screened hybrid": -6.66, "r²SCAN+rVV10": -6.16, "rev-vdW-DF2": -6.16, "r²SCAN+rVV10 with spin–orbit coupling": -6.12}, "static_screening_length_in_r²SCAN+rVV10_Å": 42.2, "formation_energy_eV_per_formula_unit": {"HSE06": -2.92, "r²SCAN+rVV10": -2.78, "rev-vdW-DF2": -2.68}}, "formation_energy_when_neutral_eV": {"caution": "Some of these results are doubtful; see the notes after them.", "from hcp Zn, O₂ gas, bcc Mo and α-S": {"HSE06": 4.46, "r²SCAN+rVV10": 3.74, "rev-vdW-DF2": 3.77}, "on the two limits": "They are lower bounds, since a guest's own compounds with the host's elements may form first, which can raise them by several eV.", "Mo-rich, with Zn from hcp Zn and O from O₂ gas": {"HSE06": 2.99, "r²SCAN+rVV10": 2.35, "rev-vdW-DF2": 2.43}, "S-rich, with Zn from hcp Zn and O from O₂ gas": {"HSE06": 1.53, "r²SCAN+rVV10": 0.97, "rev-vdW-DF2": 1.09}, "notes_on_the_results": {"caution": ["At the charge 0, r²SCAN+rVV10 has another shape or spin than HSE06, and rev-vdW-DF2 starts from that."]}}, "energy_to_part_it_into_its_two_neutral_defects_eV": {"HSE06": 0.39, "r²SCAN+rVV10": 0.33, "rev-vdW-DF2": 0.31}, "charge_with_the_Fermi_level_at_mid_gap": {"HSE06": "0 or -1", "screened hybrid": "0", "r²SCAN+rVV10": "0", "rev-vdW-DF2": "0 or -1"}, "charges_stable_within_the_gap": {"HSE06": [1, 0, -1], "screened hybrid": [1, 0, -1, -2]}, "charge_transition_levels": [{"transition": "(+1/0)", "caution": "Some of these results are doubtful; see the notes after them.", "from_the_vacuum_eV": {"HSE06": -6.03, "screened hybrid": -6.01, "r²SCAN+rVV10": -6.02, "rev-vdW-DF2": -5.97, "r²SCAN+rVV10 with spin–orbit coupling": -6.01}, "above_the_valence_band_eV": {"HSE06": 0.34, "screened hybrid": 0.65, "r²SCAN+rVV10": 0.14, "rev-vdW-DF2": 0.19, "r²SCAN+rVV10 with spin–orbit coupling": 0.11}, "below_the_conduction_band_eV": {"HSE06": 1.88, "screened hybrid": 2.1, "r²SCAN+rVV10": 1.63, "rev-vdW-DF2": 1.54, "r²SCAN+rVV10 with spin–orbit coupling": 1.62}, "notes_on_the_results": {"caution": ["At the charge 0, r²SCAN+rVV10 has another shape or spin than HSE06, and rev-vdW-DF2 starts from that."]}}, {"transition": "(0/-1)", "caution": "Some of these results are doubtful; see the notes after them.", "from_the_vacuum_eV": {"HSE06": -5.17, "screened hybrid": -5.18, "r²SCAN+rVV10": -5.17, "rev-vdW-DF2": -5.2, "r²SCAN+rVV10 with spin–orbit coupling": -5.17}, "above_the_valence_band_eV": {"HSE06": 1.21, "screened hybrid": 1.48, "r²SCAN+rVV10": 0.99, "rev-vdW-DF2": 0.96, "r²SCAN+rVV10 with spin–orbit coupling": 0.96}, "below_the_conduction_band_eV": {"HSE06": 1.02, "screened hybrid": 1.27, "r²SCAN+rVV10": 0.78, "rev-vdW-DF2": 0.77, "r²SCAN+rVV10 with spin–orbit coupling": 0.77}, "notes_on_the_results": {"caution": ["At the charge 0, r²SCAN+rVV10 has another shape or spin than HSE06, and rev-vdW-DF2 starts from that."]}}, {"transition": "(-1/-2)", "from_the_vacuum_eV": {"HSE06": -4.12, "screened hybrid": -4.11, "r²SCAN+rVV10": -4.14, "rev-vdW-DF2": -4.18, "r²SCAN+rVV10 with spin–orbit coupling": -4.14}, "above_the_valence_band_eV": {"HSE06": 2.26, "screened hybrid": 2.54, "r²SCAN+rVV10": 2.02, "rev-vdW-DF2": 1.98, "r²SCAN+rVV10 with spin–orbit coupling": 1.99}, "below_the_conduction_band_eV": {"HSE06": -0.04, "screened hybrid": 0.21, "r²SCAN+rVV10": -0.25, "rev-vdW-DF2": -0.25, "r²SCAN+rVV10 with spin–orbit coupling": -0.26}}], "agreement_of_the_methods": "HSE06, r²SCAN+rVV10 and rev-vdW-DF2 agree on the sign of the formation energy from the elements, and span 0.72 eV, or 16% of the largest. HSE06, screened hybrid, r²SCAN+rVV10 and rev-vdW-DF2 agree on its charge at mid-gap, though a level lies close to there. From the vacuum, the 4 functionals' (+1/0) levels span 0.06 eV, or 3% of HSE06's gap. From the vacuum, the 4 functionals' (0/-1) levels span 0.03 eV, or 1% of HSE06's gap. From the vacuum, the 4 functionals' (-1/-2) levels span 0.07 eV, or 3% of HSE06's gap.", "states": [{"charge": 1, "method": "HSE06", "net_spin_μB": 1, "structure": "One Zn lies 1.33 Å along the normal and 0.17 Å sideways from a site of Mo, with 1 O at 1.91 Å and 2 S at 2.24 Å. From it, that site's other neighbours are 3 S at 3.23 (×2) and 3.70 Å. One O lies 0.55 Å inwards and 0.22 Å sideways from a site of S, with 1 Zn at 1.91 Å and 2 Mo at 2.01 Å. The two sites are 2.38 Å apart. The sheet bends by 0.2 Å across the cell. The Zn and the O are 1.91 Å apart.", "largest_moments_μB": ["Mo 0.37", "Mo 0.37", "S 0.10", "Mo 0.06", "Mo 0.06"], "Bader_charges_e": ["Zn +1.08", "O -1.15"], "one_electron_levels_in_the_gap_eV": {"HSE06": ["0.13: up, filled, 62% on Mo, 37% on S", "1.05: up, empty, 58% on Mo, 40% on S", "1.15: up, empty, 60% on Mo, 35% on S", "2.07: up, empty, 79% on Mo, 20% on S", "0.96: down, empty, 63% on Mo, 34% on S", "1.05: down, empty, 58% on Mo, 39% on S", "1.45: down, empty, 62% on Mo, 34% on S"], "r²SCAN+rVV10 with spin–orbit coupling": ["0.11: filled", "0.51: empty", "0.58 (×2): empty", "0.66: empty", "0.86: empty", "1.58: empty"]}, "charge_correction_eV": 0.74, "nearest_atoms": ["Zn 0.00 -0.57 1.38", "O 0.00 1.30 0.98", "Mo 1.49 2.06 -0.15", "Mo -1.49 2.06 -0.15", "S -1.51 -1.59 -1.27", "S 1.51 -1.59 -1.28", "S 1.84 -1.75 1.84", "S -1.84 -1.75 1.84", "S 0.00 1.32 -1.80", "S -1.54 3.82 1.46", "S 1.55 3.82 1.46", "S 3.04 1.11 1.48", "S -3.04 1.11 1.48", "Mo 3.19 -0.78 0.04", "Mo -3.19 -0.78 0.04", "Mo 1.61 -3.49 0.15", "Mo -1.61 -3.49 0.15", "Mo 0.00 4.76 -0.09"], "next_states_found": [{"higher_by_eV": {"HSE06": 0.08}, "net_spin_μB": 1, "structure": "One Zn lies 1.28 Å along the normal from a site of Mo, with 3 S at 2.23 (×2) and 2.26 Å. From it, that site's other neighbours are 2 S at 3.17 Å. One O lies 0.57 Å inwards and 0.27 Å sideways from a site of S, with 2 Mo at 1.93 Å. The two sites are 2.39 Å apart. The sheet bends by 0.2 Å across the cell. The Zn and the O are 3.10 Å apart."}, {"higher_by_eV": {"HSE06": 0.48}, "net_spin_μB": 3, "structure": "One Zn lies 0.05 Å along the normal and 0.15 Å sideways from a site of Mo, with 1 O at 2.16 Å, 5 S at 2.46 (×2), 2.48 (×2) and 2.52 Å and 4 Mo at 3.02, 3.10, 3.14 and 3.23 Å. One O lies 0.54 Å inwards and 0.21 Å sideways from a site of S, with 2 Mo at 1.96 and 2.01 Å and 1 Zn at 2.16 Å. The two sites are 2.39 Å apart. The Zn and the O are 2.15 Å apart."}]}, {"charge": 0, "method": "HSE06", "net_spin_μB": 0, "structure": "One Zn lies 0.62 Å along the normal and 0.10 Å sideways from a site of Mo, with 4 S at 2.31 (×2), 2.35 and 2.50 Å and 4 Mo at 3.14, 3.19, 3.22 and 3.30 Å. From it, that site's other neighbours are 1 S at 2.96 Å. One O lies 0.55 Å inwards and 0.24 Å sideways from a site of S, with 2 Mo at 1.89 and 2.00 Å. The two sites are 2.39 Å apart. The Zn and the O are 2.66 Å apart.", "largest_moments_μB": ["Mo 0.40", "Mo -0.39", "Mo -0.33", "Mo 0.31"], "Bader_charges_e": ["Zn +0.97", "O -1.02"], "one_electron_levels_in_the_gap_eV": {"HSE06": ["0.33: up, filled, 61% on Mo, 34% on S", "1.17: up, empty, 62% on Mo, 33% on S", "1.53: up, empty, 64% on Mo, 30% on S", "0.25: down, filled, 63% on Mo, 34% on S", "1.24: down, empty, 60% on Mo, 36% on S", "1.51: down, empty, 64% on Mo, 29% on S"], "r²SCAN+rVV10 with spin–orbit coupling": ["0.26: filled", "0.33: filled", "0.67: empty", "0.73: empty", "0.98 (×2): empty"]}, "nearest_atoms": ["Zn 0.05 -1.04 -0.74", "O -0.05 1.04 0.91", "Mo -1.48 1.80 -0.06", "Mo 1.49 1.78 -0.14", "S 1.40 -1.84 1.21", "S 1.78 -2.08 -1.88", "S -1.82 -2.05 -1.67", "S -0.05 1.04 -1.84", "S -1.69 -1.96 1.46", "S 1.52 3.52 1.48", "S -1.58 3.56 1.52", "S -3.06 0.78 1.51", "S 3.01 0.77 1.42", "Mo 3.14 -1.03 -0.17", "Mo 1.57 -3.78 -0.15", "Mo -3.25 -1.10 0.02", "Mo -1.67 -3.81 -0.06", "Mo -0.04 4.48 -0.05"], "next_states_found": [{"higher_by_eV": {"HSE06": 0.02}, "net_spin_μB": 2, "structure": "One Zn lies 0.59 Å along the normal and 0.11 Å sideways from a site of Mo, with 4 S at 2.33 (×2), 2.35 and 2.48 Å and 4 Mo at 3.14, 3.18, 3.22 and 3.29 Å. From it, that site's other neighbours are 1 S at 2.93 Å. One O lies 0.54 Å inwards and 0.25 Å sideways from a site of S, with 2 Mo at 1.89 and 2.00 Å. The two sites are 2.39 Å apart. The Zn and the O are 2.64 Å apart."}, {"higher_by_eV": {"HSE06": 0.03}, "net_spin_μB": 2, "structure": "One Zn lies 0.70 Å along the normal and 0.11 Å sideways from a site of Mo, with 1 O at 1.97 Å, 3 S at 2.29 (×2) and 2.57 Å and 4 Mo at 3.17, 3.21 and 3.25 (×2) Å. From it, that site's other neighbours are 2 S at 2.98 and 3.19 Å. One O lies 0.56 Å inwards and 0.20 Å sideways from a site of S, with 1 Zn at 1.97 Å and 2 Mo at 1.99 and 2.02 Å. The two sites are 2.39 Å apart. The Zn and the O are 1.98 Å apart."}]}, {"charge": -1, "method": "HSE06", "net_spin_μB": 1, "structure": "One Zn lies 0.12 Å along the normal and 0.06 Å sideways from a site of Mo, with 1 O at 2.23 Å, 5 S at 2.46 (×2) and 2.51 (×3) Å and 6 Mo at 3.11 (×2), 3.21 (×2) and 3.26 (×2) Å. One O lies 0.56 Å inwards and 0.18 Å sideways from a site of S, with 2 Mo at 1.98 Å and 1 Zn at 2.23 Å. The two sites are 2.39 Å apart. The Zn and the O are 2.24 Å apart.", "largest_moments_μB": ["Mo 0.38", "Mo 0.38", "Mo 0.38", "Mo 0.37", "Mo -0.36", "Mo -0.36"], "Bader_charges_e": ["Zn +1.06", "O -1.09"], "one_electron_levels_in_the_gap_eV": {"HSE06": ["0.14: up, filled, 88% on S, 7% on Mo, 5% on Zn", "0.52: up, filled, 57% on Mo, 39% on S", "0.58: up, filled, 62% on Mo, 31% on S", "1.55: up, empty, 65% on Mo, 30% on S", "0.20: down, filled, 87% on S, 7% on Mo, 5% on Zn", "0.44: down, filled, 57% on Mo, 39% on S", "1.53: down, empty, 62% on Mo, 34% on S", "1.82: down, empty, 66% on Mo, 27% on S"], "r²SCAN+rVV10 with spin–orbit coupling": ["0.01: filled", "0.20: filled", "0.24: filled", "0.44: filled", "0.48: filled", "0.55: filled", "1.03 (×2): empty", "1.25: empty"]}, "charge_correction_eV": 0.79, "nearest_atoms": ["Zn 0.00 -0.97 -0.19", "O 0.00 0.97 0.92", "Mo 1.49 1.76 -0.11", "Mo -1.50 1.76 -0.11", "S 1.61 -1.93 1.48", "S -1.62 -1.93 1.48", "S -1.69 -2.00 -1.63", "S 1.69 -2.01 -1.63", "S 0.00 0.96 -1.80", "S -1.55 3.52 1.50", "S 1.55 3.52 1.50", "S 3.05 0.79 1.47", "S -3.05 0.79 1.47", "Mo 1.62 -3.78 -0.04", "Mo -1.63 -3.78 -0.03", "Mo -3.20 -1.06 -0.04", "Mo 3.20 -1.06 -0.05", "Mo 0.00 4.46 -0.06"], "next_states_found": [{"higher_by_eV": {"HSE06": 0.04}, "net_spin_μB": 3, "structure": "One Zn lies 0.07 Å sideways from a site of Mo, with 1 O at 2.15 Å, 5 S at 2.46 (×2), 2.50 (×2) and 2.56 Å and 6 Mo at 3.10 (×2), 3.21 (×2) and 3.27 (×2) Å. One O lies 0.55 Å inwards and 0.17 Å sideways from a site of S, with 2 Mo at 1.99 Å and 1 Zn at 2.15 Å. The two sites are 2.39 Å apart. The Zn and the O are 2.16 Å apart."}]}, {"charge": -2, "method": "HSE06", "net_spin_μB": 0, "structure": "One Zn lies 0.07 Å sideways from a site of Mo, with 1 O at 2.16 Å, 5 S at 2.47 (×4) and 2.61 Å and 6 Mo at 3.11 (×2), 3.19 (×2) and 3.26 (×2) Å. One O lies 0.58 Å inwards and 0.17 Å sideways from a site of S, with 2 Mo at 1.98 Å and 1 Zn at 2.16 Å. The two sites are 2.39 Å apart. The Zn and the O are 2.16 Å apart.", "largest_moments_μB": ["Mo -0.45", "Mo 0.45", "Mo -0.23", "Mo 0.22", "Mo 0.22", "Mo -0.22"], "Bader_charges_e": ["Zn +1.08", "O -1.10"], "one_electron_levels_in_the_gap_eV": {"HSE06": ["0.01: up, filled, 49% on Mo, 45% on S, 5% on O", "0.37: up, filled, 88% on S, 7% on Mo, 5% on Zn", "0.73: up, filled, 57% on Mo, 37% on S", "0.86: up, filled, 62% on Mo, 35% on S", "1.81: up, empty, 65% on Mo, 30% on S", "0.01: down, filled, 49% on Mo, 45% on S, 5% on O", "0.37: down, filled, 88% on S, 7% on Mo, 6% on Zn", "0.73: down, filled, 57% on Mo, 37% on S", "0.86: down, filled, 62% on Mo, 35% on S", "1.81: down, empty, 65% on Mo, 30% on S"], "r²SCAN+rVV10 with spin–orbit coupling": ["0.07 (×2): filled", "0.42 (×2): filled", "0.71 (×2): filled", "0.82 (×2): filled", "1.30 (×2): empty"]}, "charge_correction_eV": 3.11, "nearest_atoms": ["Zn 0.00 -0.96 -0.08", "O 0.00 0.96 0.90", "Mo -1.49 1.77 -0.13", "Mo 1.49 1.77 -0.13", "S 1.62 -1.94 1.51", "S -1.62 -1.94 1.51", "S -1.66 -2.00 -1.59", "S 1.66 -2.00 -1.60", "S 0.00 0.98 -1.82", "S 3.04 0.79 1.46", "S -3.04 0.79 1.46", "S 1.54 3.52 1.49", "S -1.54 3.52 1.49", "Mo -3.19 -1.07 -0.04", "Mo 3.19 -1.07 -0.04", "Mo 1.60 -3.81 -0.02", "Mo -1.60 -3.81 -0.01", "Mo 0.00 4.47 -0.07"], "next_states_found": [{"higher_by_eV": {"HSE06": 0.03}, "net_spin_μB": 2, "structure": "One Zn lies 0.08 Å sideways from a site of Mo, with 1 O at 2.15 Å, 5 S at 2.45 (×2), 2.47 (×2) and 2.62 Å and 6 Mo at 3.12 (×2), 3.19 (×2) and 3.27 (×2) Å. One O lies 0.57 Å inwards and 0.18 Å sideways from a site of S, with 2 Mo at 1.99 Å and 1 Zn at 2.15 Å. The two sites are 2.39 Å apart. The Zn and the O are 2.14 Å apart."}, {"higher_by_eV": {"HSE06": 0.18}, "net_spin_μB": 0, "structure": "One Zn lies 0.18 Å along the normal from a site of Mo, with 5 S at 2.44 (×2), 2.51 and 2.53 (×2) Å and 6 Mo at 3.14 (×2), 3.20 (×2) and 3.23 (×2) Å. One O lies 0.58 Å inwards and 0.18 Å sideways from a site of S, with 2 Mo at 1.96 Å. The two sites are 2.38 Å apart. The Zn and the O are 2.28 Å apart."}]}], "lowest_neutral_shapes_of_the_search": [{"method": "r²SCAN+rVV10, roughly, in the small cell", "above_the_lowest_eV": 0.0, "net_spin_μB": 2, "structure": "One Zn lies 0.56 Å along the normal and 0.14 Å sideways from a site of Mo, with 4 S at 2.31 (×2), 2.34 and 2.44 Å and 3 Mo at 3.11, 3.16 and 3.21 Å. From it, that site's other neighbours are 1 S at 2.97 Å. One O lies 0.52 Å inwards and 0.25 Å sideways from a site of S, with 2 Mo at 1.92 and 2.00 Å. The two sites are 2.40 Å apart. The Zn and the O are 2.67 Å apart."}, {"method": "r²SCAN+rVV10, roughly, in the small cell", "above_the_lowest_eV": 0.0, "net_spin_μB": 2, "structure": "One Zn lies 0.72 Å along the normal and 0.13 Å sideways from a site of Mo, with 1 O at 1.96 Å, 3 S at 2.27, 2.29 and 2.54 Å and 4 Mo at 3.14, 3.20, 3.25 and 3.30 Å. From it, that site's other neighbours are 2 S at 3.05 and 3.24 Å. One O lies 0.57 Å inwards and 0.16 Å sideways from a site of S, with 1 Zn at 1.96 Å and 2 Mo at 2.02 Å. The two sites are 2.40 Å apart. The Zn and the O are 1.96 Å apart."}, {"method": "r²SCAN+rVV10, roughly, in the small cell", "above_the_lowest_eV": 0.04, "net_spin_μB": 0, "structure": "One Zn lies 1.14 Å along the normal and 0.13 Å sideways from a site of Mo, with 1 O at 1.91 Å, 2 S at 2.23 Å and 1 Mo at 3.30 Å. From it, that site's other neighbours are 3 S at 2.95, 3.19 and 3.58 Å. One O lies 0.56 Å inwards and 0.20 Å sideways from a site of S, with 1 Zn at 1.91 Å and 2 Mo at 2.02 Å. The two sites are 2.40 Å apart. The Zn and the O are 1.91 Å apart."}, {"method": "r²SCAN+rVV10, roughly, in the small cell", "above_the_lowest_eV": 0.09, "net_spin_μB": 0, "structure": "One Zn lies 0.39 Å along the normal from a site of Mo, with 5 S at 2.37 (×2), 2.39, 2.54 and 2.65 Å and 6 Mo at 3.21 (×2) and 3.22 (×4) Å. One O lies 0.50 Å inwards and 0.25 Å sideways from a site of S, with 2 Mo at 1.92 and 2.01 Å. The two sites are 2.41 Å apart. The Zn and the O are 2.56 Å apart."}], "run_times": ["r²SCAN+rVV10 single point in our DFT code (48 atoms): 16 s on 4 vCPUs (AMD EPYC).", "r²SCAN+rVV10 rough relaxations of the search, up to eight in turn, in our DFT code, 21 runs (48 atoms): 63 to 1,060 s each on 4 vCPUs (AMD EPYC 9755).", "relaxations with a learned potential, and not DFT (48 atoms): 3 s on one shared H100.", "r²SCAN+rVV10 single point in our DFT code, 7 runs (108 atoms): 28 to 139 s each on 16 vCPUs (AMD EPYC, AMD EPYC 9755, Intel Xeon 6975P-C).", "r²SCAN+rVV10 relaxation in our DFT code, 17 runs (108 atoms): 88 to 252 s each on 16 vCPUs (AMD EPYC 9755, Intel Xeon 6975P-C).", "HSE06 single point in our DFT code (108 atoms): 13 s on one H200.", "HSE06 relaxation in our DFT code, 18 runs (108 atoms): 15 to 42 s each on one H100.", "HSE06 search for a lower electronic state in our DFT code, 7 runs (108 atoms): 42 to 65 s each on one H100.", "r²SCAN+rVV10 search for a lower electronic state in our DFT code, 10 runs (108 atoms): 335 to 2,195 s each on 16 vCPUs (AMD EPYC 9755, AMD EPYC 9845, Intel Xeon 6975P-C).", "screened hybrid single point in our DFT code (108 atoms): 24 s on one H200.", "screened hybrid single point with a search for a lower electronic state in our DFT code, 5 runs (108 atoms): 50 to 117 s each on one H100.", "rev-vdW-DF2 single point in our DFT code (108 atoms): 30 s on 16 vCPUs (AMD EPYC).", "rev-vdW-DF2 relaxation with a search for a lower electronic state in our DFT code, 5 runs (108 atoms): 116 to 750 s each on 16 vCPUs (AMD EPYC 9755).", "r²SCAN+rVV10 spin–orbit single point in our DFT code (108 atoms): 11 s on one H200.", "r²SCAN+rVV10 spin–orbit single point with a search for a lower electronic state in our DFT code, 5 runs (108 atoms): 18 to 69 s each on one H100."]}